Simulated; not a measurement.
{"stack_from_the_bottom_up": "RhAl(110) | about 10 Å of melt-quenched TiN | RhAl(110)", "subject": "The electrical resistance and the adhesion of a thin melt-quenched film between two conductors, as at the floor of a via in a chip's wiring.", "series": ["Conductors on both sides of about 10 Å of melt-quenched TiN (what changes is the conductor)", "Liners between two crystals of RhAl(110) (what changes is the liner, which is one sheet, a film of about 1 nm, or a few such films)"], "method": {"structure": "Plane-wave PAW r²SCAN in our DFT code, at 0 K, with a smooth cutoff centred on 510 eV and no spin–orbit coupling. The slab has 188 atoms and 75 Å², with vacuum beyond it and a dipole correction. Its crystals share one plane lattice, at which each bulk was relaxed along the normal. Each lead's outer planes keep that bulk's spacing, and the upper ones move as one block. The rest was relaxed with 12 k-points in the plane and 0.2 eV of Gaussian smearing, without spin.", "search": "The film's atoms were placed at random and heated to 4750 K between frozen leads, at a chosen density, on the learned potential PET-MAD-XS. It was cooled at once or within up to 7 ps (with every mass set to 40 u), and then briefly warmed to 700 K with the leads and its thickness free. Of 45 such quenches, PET-MAD picked the lowest that kept both leads whole and were nowhere much ordered, or else the least ordered. r²SCAN relaxed 3, which can order one further, and its lowest is given. So they're small samples of a very fast quench, chosen against order, and neither the film's lowest form nor a deposited film.", "resistance": "Landauer transmission at zero bias between two semi-infinite perfect crystals, from plane-wave PAW DFT in our DFT code, in r²SCAN, PBEsol and LAK (the meta-GGA of Lebeda, Aschebrock and Kümmel), all on one structure. The junction's potential comes from a slab of 308 atoms, with about 15 Å or more of each crystal, k-points that span 38 Å or more, a Gaussian smearing of 0.1 eV and no search for lower electronic states. Each crystal's potential comes from a bulk run of its own. The plane waves fade out smoothly around 510 eV in r²SCAN, 480 eV in PBEsol and 570 eV in LAK. The conductance per area, G, is averaged over the electrons' energies at 300 K, with the atoms at rest, and is summed over 74 inequivalent k-points in r²SCAN, on a fixed mesh of 12×12. With G₁ and G₂ the perfect crystals' ballistic conductances, the specific resistance is 1/G − (1/G₁ + 1/G₂)/2, a formula that takes the arriving electrons' directions to be randomised. 1 fΩ m² is 10⁻¹⁵ Ω m².", "adhesion": "The stack is parted at the weakest rigid cut that was found, which may run through the film, along one of its faces or just inside a lead. The rigid work of separation leaves each half's atoms as they were. The potentials ranked 83 partings, and r²SCAN their best. The relaxed work is the same cut's, and is lowered by any energy that the quenched film frees by rearranging, so that cut or another may relax to much less. The whole film is also parted rigidly from each lead, which strips off any of its light atoms that have bonded to that lead, and can leave one with no neighbour. Each half keeps the stack's plane lattice, and for the relaxed work was shaken and relaxed by r²SCAN, with no search for reconstructions. The energies are single points with 22 k-points and 0.15 eV of smearing, extrapolated to none, each with a search for lower electronic states, which tries other magnetic orders in r²SCAN only. PBEsol and RPBE use r²SCAN's structures, scaled evenly to their own mean volume of the two leads."}, "checks_and_errors": {"resistance": "This method missed its lab check. On sharp joins of 27 pairs of elemental metals, the main method differed from the resistances measured in cold, mostly sputtered multilayers by a factor of 1.8 on average, with 16 too high, and several off by over threefold. A magnet counted by a quarter of the sum of its two spins' resistances. Without the 4 pairs that mix most in those samples the mean factor was 1.6. Where two pairs' measurements differ by over 75%, it ordered them rightly 83% of the time. Through a layer of h-BN it was many orders of magnitude under the one measurement, whose transferred sheet may not have been in clean contact. We found no usable measurement for a conducting liner, a residue or a compound's join. As a second code, SIESTA with TBtrans repeated 88 of our smaller junctions in PBEsol, on the same structures and by the same formula. Of those, 53 had a liner or residue, and 81 were drawn at random. It gave no result on 2 more. It hadn't finished 2 more. Our DFT code's whole resistance differed from SIESTA's by a median 1.9%, and by at most 17%.", "adhesion": "Works of adhesion missed our lab check, on 12 similar pairs, nearly all with Cu. Clean cells at 0 K differed from the measurements, most of which were made hot, by 99% of their size on average (10 too high).", "our_tests_of_these_stacks": "In 12 stacks without a quenched film, longer leads with refined k-points moved the resistance by under 4%, but by 9% through graphene, and in eight denser k-points moved the work by under 1%. The other samples show how much the arrangement matters. No wider repeat or slower quench was tried.", "limits": "Each sample is one small periodic patch, whose atoms are at rest. Semilocal functionals can make an oxide or a nitride conduct too well."}, "layers_in_r²SCAN": {"lower RhAl": {"crystal": "CsCl type", "surface_cells": 6, "principal_strains_in_the_plane_percent": [0.0, 0.0], "strain_along_the_normal_percent": 0.0}, "TiN": {"atoms": {"Ti": 34, "N": 34}, "atoms_per_nm2": 90.3, "range_of_their_heights_A": 9.05}, "upper RhAl": {"crystal": "CsCl type", "surface_cells": 6, "principal_strains_in_the_plane_percent": [0.0, 0.0], "strain_along_the_normal_percent": 0.0, "least_angle_between_its_closest_rows_and_those_of_the_crystal_below_deg": 0}}, "resistance": {"by_method": {"r²SCAN": {"specific_resistance_fOhm_m2": 10.8, "conductance_per_fOhm_m2": 0.07575, "perfect_crystal's_ballistic_conductance_per_fOhm_m2": 0.416, "percent_of_channels_reflected": 81.8, "change_in_the_resistance_on_every_other_k_point_percent": 2.8}, "PBEsol": {"specific_resistance_fOhm_m2": 9.65, "conductance_per_fOhm_m2": 0.08327, "perfect_crystal's_ballistic_conductance_per_fOhm_m2": 0.425, "percent_of_channels_reflected": 80.4, "change_in_the_resistance_on_every_other_k_point_percent": 4.1}, "LAK": {"specific_resistance_fOhm_m2": 11.3, "conductance_per_fOhm_m2": 0.07265, "perfect_crystal's_ballistic_conductance_per_fOhm_m2": 0.406, "percent_of_channels_reflected": 82.1, "change_in_the_resistance_on_every_other_k_point_percent": 1.1}}, "range_across_methods_as_percent_of_their_mean": 15.6, "what_it_adds_to_a_via_of_10_by_10_nm_in_r²SCAN_ohm": 108}, "adhesion": {"the weakest cut": {"rigid_work_of_separation_J_m2": {"r²SCAN": 2.66, "PBEsol": 2.84, "RPBE": 2.09}, "relaxed_work_of_separation_J_m2": {"r²SCAN": 2.23, "PBEsol": 2.39, "RPBE": 1.67}, "where": "The cut parts the whole film cleanly from the lower lead.", "work_functions_of_the_relaxed_faces_in_r²SCAN_eV": {"lower half": 4.92, "upper half": 3.91}}, "lower RhAl | TiN": {"rigid_work_of_parting_the_whole_film_from_that_lead_J_m2": {"r²SCAN": 2.66, "PBEsol": 2.84, "RPBE": 2.09}}, "TiN | upper RhAl": {"rigid_work_of_parting_the_whole_film_from_that_lead_J_m2": {"r²SCAN": 3.23, "PBEsol": 3.36, "RPBE": 2.67}}}, "other_samples": [{"r²SCAN_energy_over_the_given_form_J_m2": 0.048, "r²SCAN_specific_resistance_fOhm_m2": 9.99, "r²SCAN_rigid_work_of_separation_J_m2": 3.01, "r²SCAN_relaxed_work_of_separation_J_m2": 2.23, "notes": ["The film is disordered, apart from any layering.", "The cut parts the whole film cleanly from the upper lead.", "As the halves relaxed, none of the film's 68 atoms moved by over 0.5 Å, and the furthest went 0.3 Å."]}, {"r²SCAN_energy_over_the_given_form_J_m2": 0.21, "r²SCAN_specific_resistance_fOhm_m2": 12.5, "r²SCAN_rigid_work_of_separation_J_m2": 2.53, "r²SCAN_relaxed_work_of_separation_J_m2": 1.74, "notes": ["The film is disordered, apart from any layering.", "The cut parts the whole film cleanly from the upper lead.", "As the halves relaxed, none of the film's 68 atoms moved by over 0.5 Å, and the furthest went 0.5 Å."]}], "with_copper_for_comparison": {"Cu(111) | about 10 Å of melt-quenched TiN | Cu(111)": {"specific_resistance_fOhm_m2": {"r²SCAN": 4.5, "PBEsol": 4.15, "LAK": 4.62}, "rigid_work_of_separation_J_m2": {"r²SCAN": 2.14, "PBEsol": 2.34, "RPBE": 1.53}, "notes": ["The cut parts the whole film cleanly from the lower lead."]}}, "bonds_and_charges_in_r²SCAN": {"TiN": {"its_atoms": {"Ti": {"atoms": 34, "mean_bader_charge_e": 1.75, "mean_hirshfeld_moment_muB": 0.01}, "N": {"atoms": 34, "mean_bader_charge_e": -1.67, "mean_hirshfeld_moment_muB": 0.0}}, "their_neighbours": {"N-N": {"shortest_A": 2.35}, "N-Al": {"shortest_A": 1.94, "within_2.3_A": {"for_each_atom": 0.1, "mean_A": 2.0}}, "N-Ti": {"shortest_A": 1.86, "within_2.59_A": {"for_each_atom": 4.7, "mean_A": 2.09}}, "N-Rh": {"shortest_A": 2.15, "within_2.56_A": {"for_each_atom": 0.1, "mean_A": 2.17}}, "Ti-N": {"shortest_A": 1.86, "within_2.59_A": {"for_each_atom": 4.7, "mean_A": 2.09}}, "Ti-Al": {"shortest_A": 2.68, "within_3.19_A": {"for_each_atom": 0.5, "mean_A": 2.94}}, "Ti-Ti": {"shortest_A": 2.46, "within_3.48_A": {"for_each_atom": 7.7, "mean_A": 3.02}}, "Ti-Rh": {"shortest_A": 2.35, "within_3.44_A": {"for_each_atom": 0.7, "mean_A": 2.94}}}, "the_leads'_atoms_that_it_touches_beyond_that_range": {"Al": {"atoms": 11, "mean_bader_charge_e": 1.85, "mean_hirshfeld_moment_muB": 0.0}, "Rh": {"atoms": 12, "mean_bader_charge_e": -2.15, "mean_hirshfeld_moment_muB": 0.0}}}, "the leads' deeper relaxed planes": {"lower RhAl": {"Al": {"atoms": 12, "mean_bader_charge_e": 2.14, "mean_hirshfeld_moment_muB": 0.0}, "Rh": {"atoms": 12, "mean_bader_charge_e": -2.1, "mean_hirshfeld_moment_muB": 0.0}}, "upper RhAl": {"Rh": {"atoms": 12, "mean_bader_charge_e": -2.09, "mean_hirshfeld_moment_muB": 0.0}, "Al": {"atoms": 12, "mean_bader_charge_e": 2.14, "mean_hirshfeld_moment_muB": 0.0}}}, "net_bader_charge_e_per_nm2": {"lower RhAl": -0.6, "TiN": 3.6, "upper RhAl": -3.0}}, "notes": ["The film is disordered, apart from any layering: in its most ordered slice of 16 heavy atoms, the strongest Bragg peak off the normal has 0.84 of a lattice's amplitude, against 0.69 for random places.", "Of its 34 N atoms, the lower lead bonds to 4 and the upper to 2.", "As the halves relaxed, none of the film's 68 atoms moved by over 0.5 Å, and the furthest went 0.3 Å.", "r²SCAN found moments of up to 0.3 μB in the upper half and 1.2 μB in the rigid upper half, counting the slab's far faces.", "RPBE found moments of up to 0.2 μB in the upper half and 0.7 μB in the rigid upper half, counting the slab's far faces.", "PBEsol found moments of up to 0.5 μB in the rigid upper half, counting the slab's far faces."], "structure": {"about": "The relaxed slab. Its first 24 atoms and its next 24 are perfect crystal, which the lower and the upper lead continue.", "cell_A": [[8.9357, 0.0, 0.0], [2.9786, 8.4246, 0.0], [0.0, 0.0, 43.0]], "atoms_A": [["Al", 4.468, 2.106, 8.606], ["Al", 4.468, 6.318, 8.606], ["Al", 1.489, 2.106, 8.606], ["Al", 10.425, 6.318, 8.606], ["Al", 7.446, 2.106, 8.606], ["Al", 7.446, 6.318, 8.606], ["Rh", 2.979, 0.0, 8.606], ["Rh", 2.979, 4.212, 8.606], ["Rh", 0.0, 0.0, 8.606], ["Rh", 8.936, 4.212, 8.606], ["Rh", 5.957, 0.0, 8.606], ["Rh", 5.957, 4.212, 8.606], ["Al", 4.468, 0.0, 6.5], ["Al", 4.468, 4.212, 6.5], ["Al", 1.489, 0.0, 6.5], ["Al", 1.489, 4.212, 6.5], ["Al", 7.446, 0.0, 6.5], ["Al", 7.446, 4.212, 6.5], ["Rh", 5.957, 6.318, 6.5], ["Rh", 2.979, 2.106, 6.5], ["Rh", 2.979, 6.318, 6.5], ["Rh", 8.936, 2.106, 6.5], ["Rh", 8.936, 6.318, 6.5], ["Rh", 5.957, 2.106, 6.5], ["Rh", 11.749, 8.305, 33.865], ["Rh", 8.771, 4.092, 33.865], ["Rh", 8.771, 8.305, 33.865], ["Rh", 5.792, 4.092, 33.865], ["Rh", 5.792, 8.305, 33.865], ["Rh", 2.814, 4.092, 33.865], ["Al", 1.324, 1.986, 33.865], ["Al", 10.26, 6.199, 33.865], ["Al", 7.282, 1.986, 33.865], ["Al", 7.282, 6.199, 33.865], ["Al", 4.303, 1.986, 33.865], ["Al", 4.303, 6.199, 33.865], ["Rh", 8.771, 1.986, 35.971], ["Rh", 8.771, 6.199, 35.971], ["Rh", 5.792, 1.986, 35.971], ["Rh", 5.792, 6.199, 35.971], ["Rh", 2.814, 1.986, 35.971], ["Rh", 2.814, 6.199, 35.971], ["Al", 10.26, 4.092, 35.971], ["Al", 10.26, 8.305, 35.971], ["Al", 7.282, 4.092, 35.971], ["Al", 7.282, 8.305, 35.971], ["Al", 4.303, 4.092, 35.971], ["Al", 4.303, 8.305, 35.971], ["Al", 4.503, 8.387, 14.86], ["Al", 1.519, 4.25, 14.957], ["Al", 10.375, 8.359, 14.843], ["Al", 7.383, 4.233, 14.847], ["Al", 4.484, 0.029, 14.841], ["Al", 4.608, 4.111, 15.291], ["Rh", 3.089, 6.23, 14.918], ["Rh", 8.841, 2.159, 14.973], ["Rh", 8.926, 6.282, 15.066], ["Rh", 5.939, 2.086, 14.698], ["Rh", 6.041, 6.317, 14.896], ["Rh", 2.9, 2.102, 15.022], ["Al", 4.499, 6.3, 12.839], ["Al", 1.479, 2.121, 12.89], ["Al", 10.427, 6.296, 12.878], ["Al", 7.469, 2.103, 12.778], ["Al", 7.474, 6.305, 12.828], ["Al", 4.402, 2.114, 12.805], ["Rh", 2.99, 4.2, 12.847], ["Rh", 0.001, 0.008, 12.813], ["Rh", 8.946, 4.212, 12.808], ["Rh", 8.934, 8.373, 12.739], ["Rh", 5.943, 4.223, 12.75], ["Rh", 2.973, 0.013, 12.777], ["Al", 4.462, 4.215, 10.696], ["Al", 1.487, 0.003, 10.694], ["Al", 1.502, 4.211, 10.721], ["Al", 7.451, -0.008, 10.686], ["Al", 7.441, 4.212, 10.702], ["Al", 4.464, -0.006, 10.679], ["Rh", 2.967, 2.117, 10.709], ["Rh", 2.983, 6.318, 10.732], ["Rh", 8.942, 2.105, 10.705], ["Rh", 8.946, 6.295, 10.7], ["Rh", 5.95, 2.097, 10.703], ["Rh", 5.957, 6.333, 10.702], ["Rh", 2.787, 1.967, 27.751], ["Rh", 2.811, 6.252, 27.403], ["Rh", 8.835, 1.996, 27.533], ["Rh", 8.792, 6.259, 27.524], ["Rh", 5.814, 1.923, 27.528], ["Rh", 5.731, 6.226, 27.634], ["Al", 4.336, 4.028, 27.438], ["Al", 4.332, 8.314, 27.484], ["Al", 10.316, 4.144, 27.567], ["Al", 10.279, 8.332, 27.503], ["Al", 7.263, 4.086, 27.426], ["Al", 7.271, 8.343, 27.549], ["Rh", 2.826, 4.124, 29.676], ["Rh", 11.747, 8.301, 29.675], ["Rh", 8.765, 4.105, 29.645], ["Rh", 8.779, 8.285, 29.7], ["Rh", 5.794, 4.091, 29.653], ["Rh", 5.785, 8.294, 29.741], ["Al", 4.264, 6.21, 29.655], ["Al", 1.282, 1.987, 29.705], ["Al", 10.279, 6.206, 29.615], ["Al", 7.276, 1.984, 29.592], ["Al", 7.285, 6.204, 29.64], ["Al", 4.358, 1.978, 29.657], ["Rh", 2.811, 6.199, 31.773], ["Rh", 8.759, 1.994, 31.765], ["Rh", 8.773, 6.188, 31.763], ["Rh", 5.801, 1.988, 31.766], ["Rh", 5.792, 6.183, 31.771], ["Rh", 2.818, 2.004, 31.767], ["Al", 4.299, 8.305, 31.782], ["Al", 10.259, 4.099, 31.76], ["Al", 10.263, 8.302, 31.769], ["Al", 7.278, 4.094, 31.757], ["Al", 7.283, 8.302, 31.777], ["Al", 4.312, 4.094, 31.767], ["Ti", 4.59, 4.603, 22.512], ["Ti", 8.281, 2.289, 19.261], ["N", 4.238, 6.564, 21.257], ["Ti", 7.498, 4.989, 23.342], ["Ti", 8.749, 4.366, 17.538], ["Ti", 0.935, 0.073, 20.959], ["N", 4.347, 3.75, 25.41], ["Ti", 9.083, 5.299, 20.077], ["Ti", 6.071, 3.076, 24.772], ["Ti", 6.866, 7.72, 22.836], ["N", 3.611, 2.814, 19.426], ["N", 7.488, 4.212, 18.996], ["Ti", 8.876, 3.043, 25.264], ["N", 3.176, 3.058, 22.031], ["N", 9.155, 6.543, 18.543], ["N", 1.163, 1.203, 19.351], ["Ti", 2.78, 6.866, 22.589], ["Ti", 5.494, 3.23, 18.837], ["N", 10.8, 8.242, 21.227], ["Ti", 6.545, 0.036, 19.55], ["Ti", 9.29, 7.059, 22.255], ["N", 3.719, 7.588, 16.457], ["N", 8.418, 2.488, 17.105], ["Ti", 7.001, 6.233, 25.506], ["Ti", 1.589, 4.138, 22.81], ["Ti", 6.98, 3.901, 21.002], ["N", 6.187, 3.433, 22.823], ["N", 7.546, 1.735, 24.383], ["N", 5.21, 4.582, 20.46], ["N", 3.181, 5.869, 18.427], ["N", 1.561, 2.58, 24.348], ["N", 0.83, 0.15, 23.036], ["N", 3.079, 0.25, 21.139], ["Ti", 2.893, 3.513, 17.652], ["N", 7.905, 0.305, 18.299], ["N", 10.59, 5.544, 21.321], ["Ti", 5.787, 0.283, 24.585], ["N", 2.571, 1.676, 17.12], ["N", 5.145, 0.696, 18.083], ["Ti", 10.917, 6.967, 17.422], ["Ti", 6.7, 1.412, 16.968], ["N", 6.092, 7.164, 18.454], ["N", 7.593, 5.993, 21.468], ["Ti", 7.78, 7.323, 17.455], ["Ti", 0.738, 0.963, 17.329], ["N", 8.92, 3.216, 21.243], ["Ti", 7.214, 1.44, 22.287], ["Ti", 2.308, 1.41, 22.998], ["Ti", 5.987, 6.537, 20.358], ["Ti", 10.08, 6.011, 24.951], ["Ti", 1.788, 2.78, 20.338], ["N", 5.72, 5.98, 23.923], ["N", 10.458, 7.635, 24.033], ["Ti", 4.804, 6.133, 17.336], ["N", 10.141, 3.93, 18.812], ["Ti", 8.871, 0.372, 24.736], ["Ti", 3.203, 2.171, 25.444], ["Ti", 4.192, 5.628, 25.17], ["N", 8.258, 6.75, 24.103], ["Ti", 4.513, 1.808, 21.198], ["Ti", 3.199, 0.817, 18.836], ["N", 3.663, 0.699, 24.277], ["Ti", 3.288, 5.142, 20.136], ["N", 6.446, 1.973, 20.345], ["N", 5.513, 0.528, 22.483], ["N", 4.8, 4.085, 17.225], ["N", 2.878, 5.281, 23.791], ["N", 7.372, 4.331, 25.372]]}, "run_times": ["r²SCAN relaxation of a bulk crystal, in our DFT code (2 atoms): 10 s on 16 vCPUs (AMD EPYC).", "r²SCAN relaxation of the bulk crystals on their common plane lattice, in our DFT code (2 atoms): 14 s on 16 vCPUs (Intel Xeon).", "melting and quenching of the film with the learned potentials PET-MAD-XS and PET-MAD (188 atoms): 1,399 s on 16 vCPUs (AMD EPYC).", "r²SCAN relaxation of the stack, in our DFT code, 3 runs (188 atoms): 531 to 1,100 s each on 32 vCPUs (Intel Xeon).", "r²SCAN single point, in our DFT code, 3 runs (188 atoms): 2,721 to 6,547 s each on 32 vCPUs (AMD EPYC, Intel Xeon).", "search for the weakest rigid cut with the learned potentials PET-MAD-XS and PET-MAD, 3 runs (188 atoms): 194 to 242 s each on 16 vCPUs (AMD EPYC).", "r²SCAN single point, in our DFT code, 9 runs (60 atoms): 540 to 2,138 s each on 16 vCPUs (AMD EPYC, Intel Xeon).", "r²SCAN single point, in our DFT code, 10 runs (128 atoms): 84 to 545 s each on one H100.", "r²SCAN relaxation of one of the parted halves, in our DFT code, 3 runs (60 atoms): 72 to 198 s each on 16 vCPUs (AMD EPYC, Intel Xeon).", "PBEsol relaxation of a bulk crystal, in our DFT code (2 atoms): 12 s on 16 vCPUs (AMD EPYC).", "PBEsol single point, in our DFT code, 3 runs (60 atoms): 617 to 651 s each on 16 vCPUs (Intel Xeon).", "RPBE relaxation of a bulk crystal, in our DFT code (2 atoms): 14 s on 16 vCPUs (AMD EPYC).", "RPBE single point, in our DFT code, 3 runs (60 atoms): 492 to 868 s each on 16 vCPUs (Intel Xeon).", "r²SCAN relaxation of one of the parted halves, in our DFT code, 4 runs (128 atoms): 23 to 41 s each on one H100.", "PBEsol single point, in our DFT code, 4 runs (128 to 188 atoms): 39 to 55 s each on one H100.", "RPBE single point, in our DFT code, 4 runs (128 to 188 atoms): 46 to 85 s each on one H100.", "r²SCAN transmission in our DFT code, 3 runs (308 atoms): 138 to 150 s each on one H100.", "PBEsol transmission in our DFT code (308 atoms): 118 s on one H100.", "LAK transmission in our DFT code (308 atoms): 157 s on one H100."]}